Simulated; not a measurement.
{"formula": "C12H11NO3", "space_group": "P-1", "property": "relaxed structure and formation energy", "method": {"name": "r²SCAN+rVV10", "program": "dft", "known_error": "On molecular and organic crystals with hydrogen in our tests, none with a Hubbard U, it put 14 formation energies 0.1 eV per atom below their measured enthalpies, and made volumes 5% too small, on average. Its competing phases and elements may have used any of our builds. Put on one zero, their energies agreed within 0.13 meV per atom in nine of ten, but about one magnetic run in fifty ended in another state."}, "notes": ["The hull is built from a list of measured and predicted phases of these elements, in the same method. Most of those were relaxed by a learned potential and then loosely by DFT, which in a few left the potential's cell as it was.", "The formation energy leaves out zero-point energy, which matters with so much hydrogen, and in our tests those of compounds rich in N–H bonds lay 0.06 to 0.19 eV per atom below their measured enthalpies.", "The cohesive energy is relative to free atoms, and not to free molecules.", "An organic compound can lie far above the hull and still keep, since its bonds change only over high barriers.", "The groups are judged by their atoms' distances, and leave out bonds to metals.", "A label such as C1 counts that element's sites, in the structure's order.", "The formation energy is relative to graphite, H₂ molecules, O₂ molecules and N₂ molecules.", "Our list of phases has no other structure of this formula, so none was compared.", "In a crystal of molecules, the gap in r²SCAN+rVV10 was typically 35 to 45% narrower than by G₀W₀ in our tests."], "caution": "Some of these results are doubtful; see the notes after them.", "values": {"formation_energy_eV_per_atom": -0.231, "energy_above_hull_meV_per_atom": 204, "cohesive_energy_eV_per_atom": 5.1, "band_gap_eV": 3.35, "gap_is_direct": false, "least_direct_gap_eV": 3.49, "density_g_per_cm3": 1.5, "volume_Å3_per_atom": 8.89, "magnetic_order": "none", "covalent_groups_of_non_metals_per_formula_unit": {"C12H11NO3": 1}, "dimensions_of_bonding": 0, "is_polar": false, "nearest_neighbours_Å": {"H–N": 1.03, "C–H": 1.08, "C–O": 1.22, "C–C": 1.33}, "neighbours": {"C1, C2, C3 and C6": "1 H at 1.08 Å and 2 C at 1.39 to 1.40 Å (C–C–C 118 to 121°)", "C4, C7 and C9": "3 C at 1.33 to 1.51 Å", "C5": "2 H at 1.08 Å (118° apart) and 1 C at 1.33 Å", "C8": "1 O at 1.24 Å, 1 N at 1.35 Å and 1 C at 1.47 Å", "C10": "1 H at 1.10 Å, 1 N at 1.45 Å and 2 C at 1.51 Å", "C11": "2 O at 1.22 and 1.34 Å (123° apart) and 1 C at 1.48 Å", "C12": "3 H at 1.09 Å and 1 O at 1.44 Å", "H1, H2, H3, H4, H5, H6, H7, H8, H9 and H10": "1 C at 1.08 to 1.10 Å", "H11": "1 N at 1.03 Å, facing 1 O at 1.82 Å (N–H···O 176°)", "O1 and O2": "1 C at 1.22 to 1.24 Å", "O3": "2 C at 1.34 and 1.44 Å (115° apart)", "N": "1 H at 1.03 Å and 2 C at 1.35 and 1.45 Å (C–N–C 114°)"}, "lowest_mixture_of_other_formulas": [{"formula": "C", "share_of_atoms": 0.426}, {"formula": "NH3·H2O", "space_group": "Pbca", "share_of_atoms": 0.259, "formation_energy_eV_per_atom": -0.675}, {"formula": "H2O", "space_group": "R-3", "share_of_atoms": 0.222, "formation_energy_eV_per_atom": -1.067, "structure_is_from": "the Materials Project"}, {"formula": "CH4", "space_group": "I-43m", "share_of_atoms": 0.093, "formation_energy_eV_per_atom": -0.258, "structure_is_from": "the Materials Project"}], "energy_above_that_mixture_meV_per_atom": 204}, "structure": {"cell": {"a": 3.877, "b": 10.827, "c": 11.909, "alpha": 105.19, "beta": 87.94, "gamma": 95.24}, "sites": [["C", "2i", -0.0087, 0.2677, 0.4867], ["C", "2i", 0.0587, 0.9437, 0.6474], ["C", "2i", 0.1292, 0.862, 0.5395], ["C", "2i", 0.134, 0.1081, 0.273], ["C", "2i", 0.1886, 0.3451, 0.0471], ["C", "2i", 0.1865, 0.3191, 0.4066], ["C", "2i", 0.2562, 0.2374, 0.299], ["C", "2i", 0.2541, 0.0443, 0.155], ["C", "2i", 0.3616, 0.3667, 0.1461], ["C", "2i", 0.4671, 0.2613, 0.1962], ["C", "2i", 0.4905, 0.4973, 0.2132], ["C", "2i", 0.5418, 0.7182, 0.2277], ["H", "2i", 0.0623, 0.6694, 0.4287], ["H", "2i", 0.1058, 0.2486, -0.0027], ["H", "2i", 0.1494, 0.0447, 0.6694], ["H", "2i", 0.1302, 0.4243, 0.0134], ["H", "2i", 0.2804, 0.8994, 0.4754], ["H", "2i", 0.2815, 0.4196, 0.4286], ["H", "2i", 0.1777, 0.2764, 0.7847], ["H", "2i", 0.2641, 0.7121, 0.7759], ["H", "2i", 0.4283, 0.7835, 0.1868], ["H", "2i", 0.4822, 0.7396, 0.3206], ["H", "2i", 0.436, 0.884, 0.9652], ["O", "2i", 0.2043, 0.9291, 0.1031], ["O", "2i", 0.3269, 0.483, 0.702], ["O", "2i", 0.3943, 0.5914, 0.1701], ["N", "2i", 0.4367, 0.1359, 0.114]], "relaxed_in": "r²SCAN+rVV10", "before_relaxation": {"source": "a measured one from the Crystallography Open Database", "space_group": "P-1", "cell": {"a": 4.165, "b": 10.961, "c": 12.044, "alpha": 105.85, "beta": 90.02, "gamma": 94.64}, "sites": [["C", "2i", 0.0049, 0.2695, 0.4762], ["C", "2i", 0.0363, 0.9386, 0.6582], ["C", "2i", 0.1089, 0.8576, 0.5529], ["C", "2i", 0.1502, 0.1116, 0.2679], ["C", "2i", 0.1754, 0.34, 0.0516], ["C", "2i", 0.1926, 0.3198, 0.4024], ["C", "2i", 0.2646, 0.2387, 0.2965], ["C", "2i", 0.2706, 0.048, 0.1525], ["C", "2i", 0.3514, 0.3649, 0.1473], ["C", "2i", 0.4638, 0.2635, 0.1988], ["C", "2i", 0.4659, 0.4967, 0.2126], ["C", "2i", 0.4774, 0.7142, 0.2249], ["H", "2i", 0.0465, 0.6776, 0.4526], ["H", "2i", 0.109, 0.2533, 0.0091], ["H", "2i", 0.1111, 0.0242, 0.6785], ["H", "2i", 0.116, 0.411, 0.0216], ["H", "2i", 0.2349, 0.8889, 0.5014], ["H", "2i", 0.2686, 0.4052, 0.4228], ["H", "2i", 0.2925, 0.2753, 0.7803], ["H", "2i", 0.3118, 0.7131, 0.7742], ["H", "2i", 0.3808, 0.7707, 0.1889], ["H", "2i", 0.4197, 0.7335, 0.3046], ["H", "2i", 0.4693, 0.8773, 0.9497], ["O", "2i", 0.2256, 0.9342, 0.0997], ["O", "2i", 0.3642, 0.4788, 0.7026], ["O", "2i", 0.3641, 0.5848, 0.1673], ["N", "2i", 0.4414, 0.1378, 0.1165]]}}, "measured": ["Measured at an unlisted temperature: a = 4.165 Å, b = 10.961 Å, c = 12.044 Å, α = 105.85°, β = 90.02° and γ = 94.64° (Guo et al., Green Chemistry, 2020; COD 7240295). The relaxed volume is 8.9% smaller. In the measured cell, the relaxed fractional coordinates put every atom but H within 0.27 Å of its measured place, and every H within 0.49 Å. A measured place of H is often rough, above all where it was found with X-rays, which hardly see H and put it too near the atom that it is bonded to."], "notes_on_the_results": {"notes": ["DFT reaches this structure both by itself and after a learned potential has taken the relaxation's first steps. No distortion of lower symmetry was looked for, except any that an order of spins or orbitals brings, so the crystal may be unstable against one.", "Its volume ends 9% smaller and its cell's a ends 7% shorter than in the measured structure from which it began. The calculation leaves out thermal and zero-point expansion.", "The strongest bonds, judged by their lengths, form separate C₁₂H₁₁O₃N groups, and the shortest contact between those is H–O at 1.82 Å. Between atoms other than H it is O–N at 2.84 Å.", "No moments survive from a start with parallel spins.", "The band gap is indirect, from the zone-boundary point k = (0.5, 0, 0.5) to the zone-boundary point k = (0, 0.5, 0). The least direct gap lies at Γ. Here k is in the reciprocal axes of the conventional cell."]}, "run_times": {"relaxation_and_ground_state": ["The learned potential PET-MAD, first guess at the structure, which DFT may not use (54 atoms): 45 s on 4 vCPUs (AMD EPYC).", "r²SCAN+rVV10 single point, 2 runs (54 atoms, 20 k-points, spin-polarised): 14 to 17 s each on 16 vCPUs.", "r²SCAN+rVV10 relaxation, 5 runs (54 atoms): from 8 s (20 k-points, 2 steps) to 39 s (16 k-points, 15 steps) on 16 vCPUs (AMD EPYC), summing to 1.8 min.", "r²SCAN+rVV10 single point with band energies, 2 runs (54 atoms, 20 k-points): 10 s (bands at 59 k-points) and 64 s (bands at 114 k-points) on 16 vCPUs.", "Together these used 60 vCPU-minutes."]}}